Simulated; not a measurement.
{"formula": "Nb2AuAl", "space_group": "P4/mmm", "property": "relaxed structure and formation energy", "method": {"name": "r²SCAN", "program": "our DFT code", "known_error": "On alloys and other crystals with few anions or none in our tests, it missed measured formation enthalpies by 0.05 eV per atom and volumes by 1.5% on average. Its competing phases and elements may have used any of our builds. Put on one zero, their energies agreed within 0.13 meV per atom in nine of ten, but about one magnetic run in fifty ended in another state."}, "notes": ["A learned potential took the relaxation's first steps, and DFT finished it. No distortion of lower symmetry was looked for, except any that an order of spins or orbitals brings, so the crystal may be unstable against one.", "The values with spin–orbit coupling rest on a further run, with no atom moved. All the others leave it out. In our tests on six compounds, our DFT code and VASP differed by 0.01 eV per atom on average in the coupling's effect on the formation energy.", "The hull is built from a list of measured and predicted phases of these elements, in the same method. Most of those were relaxed by a learned potential and then loosely by DFT, which in a few left the potential's cell as it was.", "In our tests the cohesive energies of 22 transition metals missed by 0.4 eV per atom on average, and a compound carries its elements' errors in proportion.", "The states at the Fermi level are averaged over about 0.1 eV.", "The formation energy is relative to bcc Nb, fcc Au and fcc Al."], "structure": {"cell": {"a": 3.9, "c": 4.449}, "sites": [["Nb", "2e", 0, 0.5, 0.5], ["Au", "1a", 0, 0, 0], ["Al", "1c", 0.5, 0.5, 0]], "relaxed_in": "r²SCAN", "before_relaxation": {"source": "a calculated one from the Alexandria database", "space_group": "P4/mmm", "cell": {"a": 3.93, "c": 4.461}, "sites": [["Nb", "2e", 0, 0.5, 0.5], ["Au", "1a", 0, 0, 0], ["Al", "1c", 0.5, 0.5, 0]]}}, "values": {"formation_energy_eV_per_atom": -0.322, "energy_above_hull_meV_per_atom": 34, "cohesive_energy_eV_per_atom": 5.29, "band_gap_eV": 0.0, "states_at_fermi_level_per_eV_per_atom": 0.63, "unenhanced_sommerfeld_coefficient_mJ_per_K2_per_mol_of_atoms": 1.49, "density_g_per_cm3": 10.06, "volume_Å3_per_atom": 16.91, "magnetic_order": "none", "formation_energy_with_spin_orbit_eV_per_atom": -0.348, "band_gap_with_spin_orbit_eV": 0.0, "states_at_fermi_level_with_spin_orbit_per_eV_per_atom": 0.64, "dimensions_of_bonding": 3, "is_polar": false, "nearest_neighbours_Å": {"Au–Al": 2.76, "Nb–Nb": 2.76}, "neighbours": {"Nb": "4 Nb at 2.76 Å, 4 Au at 2.96 Å and 4 Al at 2.96 Å [cuboctahedron]", "Au": "4 Al at 2.76 Å and 8 Nb at 2.96 Å [cuboctahedron]", "Al": "4 Au at 2.76 Å and 8 Nb at 2.96 Å [cuboctahedron]"}, "shortest_distances_of_other_pairs_Å": {"Au–Au": 3.9, "Al–Al": 3.9}, "lowest_mixture_of_other_formulas": [{"formula": "Nb3Au2", "space_group": "I4/mmm", "share_of_atoms": 0.455, "formation_energy_eV_per_atom": -0.193, "structure_is_from": "the Materials Project"}, {"formula": "Nb2AuAl3", "space_group": "P6_3/mmc", "share_of_atoms": 0.409, "formation_energy_eV_per_atom": -0.522, "structure_is_from": "OQMD"}, {"formula": "Nb2Al", "space_group": "P4_2/mnm", "share_of_atoms": 0.136, "formation_energy_eV_per_atom": -0.349, "structure_is_from": "the Materials Project"}], "energy_above_that_mixture_meV_per_atom": 26}, "notes_on_the_results": {"notes": ["The crystal lies 34 meV per atom above another structure of this formula, one built by analogy with a form of V₂AuAl, in space group I4/mmm. That structure has a formation energy of −0.357 eV per atom and 16.8 Å³ per atom, and is listed with 4 atoms in its primitive cell. On its own mesh of k-points, that structure's gap is zero in r²SCAN.", "No lower state came from starting with parallel or opposed spins."]}, "run_times": {"relaxation_and_ground_state": ["The learned potential PET-MAD, first guess at the structure, which DFT may not use (4 atoms): 11 s on 4 vCPUs (AMD EPYC).", "Our DFT code, r²SCAN single point, 12 runs: from 4 s (4 atoms, 128 k-points, spin-polarised) to 21 s (8 atoms, 256 k-points, spin-polarised, light settings) on 4 vCPUs (AMD EPYC), summing to 94 s.", "Our DFT code, r²SCAN relaxation (4 atoms, 588 k-points, 6 steps): 8 s on 4 vCPUs (AMD EPYC).", "Our DFT code, r²SCAN relaxation (4 atoms, 3,136 k-points, 5 steps): 8 s on 16 vCPUs (Intel Xeon).", "Our DFT code, r²SCAN single point with band energies (4 atoms, 588 k-points, bands at 273 k-points): 5 s on 4 vCPUs (AMD EPYC).", "Our DFT code, r²SCAN single point with density of states (4 atoms, 2,048 k-points): 16 s on 4 vCPUs (AMD EPYC).", "Our DFT code, r²SCAN+SOC single point with density of states (4 atoms, 2,048 k-points): 9 s on 16 vCPUs (AMD EPYC).", "Together these used 13 vCPU-minutes."]}}